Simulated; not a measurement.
{"formula": "HgAl2Cl8", "space_group": "C2/c", "property": "relaxed structure and formation energy", "method": {"name": "r²SCAN+rVV10", "program": "dft", "known_error": "On crystals of molecules or chains in our tests, it missed measured formation enthalpies by 0.07 eV per atom and volumes by 3% on average. Its competing phases and elements may have used any of our builds. Put on one zero, their energies agreed within 0.13 meV per atom in nine of ten, but about one magnetic run in fifty ended in another state."}, "notes": ["The values with spin–orbit coupling rest on a further run, with no atom moved. All the others leave it out.", "The hull is built from a list of measured and predicted phases of these elements, in the same method. Most of those were relaxed by a learned potential and then loosely by DFT, which in a few left the potential's cell as it was.", "A label such as Cl1 counts that element's sites, in the structure's order.", "The formation energy is relative to solid Hg, fcc Al and Cl₂ molecules.", "The gap of a halide in r²SCAN+rVV10 is typically 25 to 35% too narrow, by our tests."], "caution": "Some of these results are doubtful; see the notes after them.", "values": {"formation_energy_eV_per_atom": -1.549, "energy_above_hull_meV_per_atom": 31, "cohesive_energy_eV_per_atom": 3.25, "band_gap_eV": 3.05, "gap_is_direct": true, "least_direct_gap_eV": 3.05, "density_g_per_cm3": 3.09, "volume_Å3_per_atom": 26.32, "magnetic_order": "none", "formation_energy_with_spin_orbit_eV_per_atom": -1.546, "band_gap_with_spin_orbit_eV": 3.05, "least_direct_gap_with_spin_orbit_eV": 3.05, "dimensions_of_bonding": 1, "is_polar": false, "nearest_neighbours_Å": {"Al–Cl": 2.1, "Hg–Cl": 2.65}, "neighbours": {"Hg": "6 Cl (4 at 2.65 and 2 at 2.78 Å) [HgCl₆ octahedron, angles 77 to 101°]", "Al": "4 Cl (1 at 2.10, 1 at 2.16 and 2 at 2.18 Å) [AlCl₄ tetrahedron, angles 103 to 114°]", "Cl1": "1 Al at 2.16 Å and 1 Hg at 2.78 Å (Al–Cl–Hg 87°)", "Cl2": "1 Al at 2.18 Å and 1 Hg at 2.65 Å (Al–Cl–Hg 120°)", "Cl3": "1 Al at 2.10 Å", "Cl4": "1 Al at 2.18 Å and 1 Hg at 2.65 Å (Al–Cl–Hg 90°)"}, "shortest_distances_of_other_pairs_Å": {"Hg–Al": 3.44}, "lowest_mixture_of_other_formulas": [{"formula": "AlCl3", "space_group": "C2/m", "share_of_atoms": 0.727, "formation_energy_eV_per_atom": -1.856, "structure_is_from": "the Materials Project"}, {"formula": "HgCl2", "space_group": "Pnma", "share_of_atoms": 0.273, "formation_energy_eV_per_atom": -0.845, "structure_is_from": "the Materials Project"}], "energy_above_that_mixture_meV_per_atom": 31}, "structure": {"cell": {"a": 17.164, "b": 7.723, "c": 11.791, "beta": 132.18}, "sites": [["Hg", "4e", 0, 0.0319, 0.25], ["Al", "8f", 0.0913, 0.2644, 0.0341], ["Cl", "8f", 0.07, 0.234, 0.6779], ["Cl", "8f", 0.0996, 0.2706, 0.2268], ["Cl", "8f", 0.1632, 0.4896, 0.0425], ["Cl", "8f", 0.166, 0.0297, 0.0423]], "relaxed_in": "r²SCAN+rVV10", "before_relaxation": {"source": "a calculated one from the Alexandria database", "space_group": "C2/c", "cell": {"a": 17.927, "b": 8.843, "c": 11.804, "beta": 128.19}, "sites": [["Hg", "4e", 0, 0.0014, 0.25], ["Al", "8f", 0.0875, 0.2474, 0.0388], ["Cl", "8f", 0.0595, 0.2233, 0.6546], ["Cl", "8f", 0.0954, 0.226, 0.2313], ["Cl", "8f", 0.1523, 0.4517, 0.0524], ["Cl", "8f", 0.1553, 0.0489, 0.024]]}}, "notes_on_the_results": {"notes": ["DFT reaches this structure both by itself and after a learned potential has taken the relaxation's first steps. No distortion of lower symmetry was looked for, except any that an order of spins or orbitals brings, so the crystal may be unstable against one.", "The crystal's relaxation moved far from the starting structure.", "Through its 6 Cl, Hg shares edges with 2 Al, and corners with 2 Al. Through its 4 Cl, Al shares an edge with 1 Hg, and a corner with 1 Hg.", "The strongest bonds, judged by their lengths, form chains, and the shortest contact between those is Cl–Cl at 3.59 Å.", "Another structure of this formula, one built by analogy with a form of CdAl₂Cl₈, in space group Pc, is level with the crystal, and has nearly the same volume.", "No moments survive from a start with parallel spins.", "The band gap is direct, at Γ."]}, "run_times": {"relaxation_and_ground_state": ["The learned potential PET-MAD, first guess at the structure, which DFT may not use (22 atoms): 11 s on 4 vCPUs (AMD EPYC).", "r²SCAN+rVV10 single point, 2 runs (22 atoms, spin-polarised): 9 s (18 k-points) and 9 s (16 k-points) on 16 vCPUs (AMD EPYC).", "r²SCAN+rVV10 single point (22 atoms, 16 k-points): 24 s on 4 vCPUs (Intel Xeon).", "r²SCAN+rVV10 relaxation, 5 runs (22 atoms): from 4 s (16 k-points, 2 steps) to 28 s (18 k-points, 11 steps) on 16 vCPUs, summing to 58 s.", "r²SCAN+rVV10 single point with band energies, 2 runs (22 atoms, 18 k-points): 6 s (bands at 13 k-points) and 8 s (bands at 46 k-points) on 16 vCPUs (AMD EPYC).", "r²SCAN+rVV10+SOC single point with band energies (22 atoms, 16 k-points, bands at 12 k-points): 15 s on 16 vCPUs (AMD EPYC).", "Together these used 30 vCPU-minutes."]}}